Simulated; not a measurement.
{"formula": "Cr5N6", "space_group": "P6_3/mcm", "property": "plasma frequency and Fermi velocity", "method": {"name": "r²SCAN", "program": "The DFT code and BoltzTraP2 26.3.1", "known_error": "In our tests on 28 metals, its plasma frequencies missed the measured ones by 13% in the median and were mostly too high, most of all in the magnets Fe and FeSn, at 1.7 and 2.6 times the measured."}, "notes": ["These are the figures of the magnetic order that is given, and can change much with that order.", "The remaining notes are on the crystal's structure and ground state.", "r²SCAN can give a metal moments that are too large, or that the real one lacks, and can choose the wrong order."], "caution": "Some of these results are doubtful; see the notes after them.", "values": {"plasma_frequency_eV": null, "rms_fermi_velocity_1e5_m_per_s": null, "resistivity_times_mean_free_path_1e-16_ohm_m2": null, "spin_polarisation_of_current_percent": null}, "structure": {"cell": {"a": 4.691, "c": 10.062}, "sites": [["Cr", "4d", "1/3", "2/3", 0], ["Cr", "6g", 0.3268, 0, 0.25], ["N", "12k", 0.3452, 0, 0.6318]], "relaxed_in": "r²SCAN", "starting_structure": "a calculated one from the Open Quantum Materials Database"}, "ground_state": {"method": "r²SCAN", "program": "dft", "energy_above_hull_meV_per_atom": 211, "magnetic_order": "ferrimagnetic", "kind_of_order_is_decided_in_this_method": false}, "notes_on_the_results": {"notes": ["BoltzTraP2 interpolated the bands from 1266 irreducible k-points. The sums over the Fermi surface are at 300 K, without spin–orbit coupling, averaged over magnetic domains. The plasma frequency is Drude's, unscreened. All electrons are taken to have one mean free path λ, which isn't calculated. Correlations that make electrons heavier are left out. The figures below failed a check, so they are only a guide, and aren't given as values.", "The plasma frequency is 0.26 eV in the ab plane and 0.08 along c, with a root mean square of 0.22. The root-mean-square velocity is 1.46 × 10⁵ m/s.", "The resistivity times λ is 1100 × 10⁻¹⁶ Ω m² in the ab plane and 8900 along c, with a harmonic mean of 1600. A product of over 999 isn't given as a value, since it is only rough, and the k-mesh's noise can make it far too low.", "The mean plasma frequency is 0.22 eV for the spin of the positive moments and 0.01 eV for the spin of the negative moments, which add in squares. In these sums the two spins have 0.01 and 0.00 states per eV and atom. With one relaxation time, the current's spin polarisation is 100%, in favour of the spin of the positive moments.", "With under 0.02 states per eV and atom at the Fermi level the sums are unsure, since the k-meshes may miss or misjudge such small pockets of carriers. The valence and conduction bands overlap by next to nothing, if at all, so the number of carriers depends strongly on the temperature.", "A plasma frequency under 0.2 eV may be mostly the k-mesh's noise.", "The remaining notes are on the crystal's structure and ground state.", "The ground state's bands, in r²SCAN, touch or overlap only slightly, and that functional can close a real gap."]}, "run_times": {"this_property": ["r²SCAN single point with band energies, 8 runs (22 atoms, 540 k-points, spin-polarised): from 66 s (bands at 80 k-points) to 3.0 min (bands at 633 k-points) on 16 vCPUs (AMD EPYC), summing to 17 min.", "BoltzTraP2, band interpolation and Boltzmann transport, 4 runs (22 atoms, 9 bands): from 3 s (80 irreducible k-points) to 11 s (1,266 irreducible k-points) on 4 vCPUs (AMD EPYC), summing to 22 s.", "Together these used 4.6 vCPU-hours."]}}